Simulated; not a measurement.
{"formula": "Cs2KVF6", "space_group": "R-3m", "property": "magnetic ordering temperature, exchange couplings and magnons", "method": {"name": "r²SCAN+U (U = 1 eV on V) fit to collinear orders' energies, with a classical Monte Carlo", "program": "The DFT code and UppASD 6.0.2", "known_error": "On oxides and fluorides with a U it was mostly too low, and came within a quarter of the measured ordering temperature for 7 of 9 in our first test but only 1 of 11 in a second, where it gave 0.1 to 2 times the measured one, and it was far too high for a ferromagnetic iodide."}, "notes": ["These values belong to the calculated collinear order, which may well not be the real one, and another order would have others.", "The couplings are from the energies of collinear orders, with the relaxed crystal held. 12 runs were made, in cells of up to 40 atoms. The k-meshes have 12 to 36 points.", "The remaining notes are on the crystal's structure and ground state.", "In our tests on five chlorides and bromides, the gap in r²SCAN with a U was up to 1.5 eV too narrow. We have tested no fluoride, whose gap may be several eV too narrow.", "r²SCAN+U can choose the wrong magnetic order, or give one to a crystal that really has none.", "With a U, an order of the d orbitals can distort a crystal far more than it really does."], "caution": "The crystal's structure or ground state is in some doubt; see the notes after the results.", "structure": {"cell": {"a": 6.385, "c": 15.72}, "sites": [["Cs", "6c", 0, 0, 0.2492], ["K", "3a", 0, 0, 0], ["V", "3b", 0, 0, 0.5], ["F", "18h", 0.144, 0.856, 0.5719]], "relaxed_in": "r²SCAN+U (U = 1 eV on V)", "starting_structure": "a measured one from the Crystallography Open Database"}, "values": {"curie_temperature_K": null}, "ground_state": {"method": "r²SCAN+U", "program": "dft", "energy_above_hull_meV_per_atom": 0, "magnetic_order": "ferromagnetic", "kind_of_order_is_decided_in_this_method": false}, "notes_on_the_results": {"notes": ["They are fitted to E = −Σ J e·e over pairs of unit vectors, so a positive J favours parallel spins. There are 3 couplings, out to 9.0 Å, which take in those of longer bonds. The fit misses the energies by 0.00 meV per spin, where those energies span 0.03 meV per spin. The spins are V 2.0 μB, by the orders' net moments.", "No coupling reaches 0.01 meV, so its spins are as good as free, and there are no values.", "The remaining notes are on the crystal's structure and ground state.", "The crystal's structure is within 0.1 Å of space group Fm-3m.", "The crystal's relaxation began in space group Fm-3m with 10 atoms in the primitive cell, and didn't keep that symmetry.", "The magnetic order is undecided, since the lowest states are too close to rank with confidence."]}, "run_times": {"this_property": ["r²SCAN+U single point, 6 runs (20 atoms, spin-polarised): from 12 s (36 k-points) to 22 s (24 k-points) on 4 vCPUs (AMD EPYC), summing to 1.7 min.", "r²SCAN+U single point, 6 runs (40 atoms, spin-polarised): from 16 s (18 k-points) to 30 s (12 k-points) on 16 vCPUs, summing to 1.9 min.", "Together these used 37 vCPU-minutes."]}}